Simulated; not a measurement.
{"formula": "Mg4Pd15Te", "space_group": "P4/mmm", "property": "Bader charges", "method": {"name": "r²SCAN, with Bader's analysis of the density", "program": "our DFT code", "known_error": "In our tests on over 100 crystals, our DFT code's and VASP's mean charges of an element differed by 0.01 e in the median, and by about 0.3 e at most, in perchlorates, where our DFT code's match a calculation with all the electrons."}, "notes": ["Sites are numbered by element in the order of the structure's list, and are given only where an element's atoms differ by 0.05 e or more.", "A Bader charge is not an oxidation state: in a salt it's usually smaller, and in an alloy it also counts how the atoms share the space.", "Our own script averages the atoms' charges, and gives any maximum of the density on a bond between two like atoms of a non-metal or metalloid to those atoms.", "Electrons between the atoms, as in an electride, count as an atom's unless the density has a maximum there.", "The values leave out spin–orbit coupling."], "structure": {"cell": {"a": 3.957, "c": 19.763}, "sites": [["Mg", "2g", 0, 0, 0.2053], ["Mg", "2g", 0, 0, 0.4012], ["Pd", "1c", 0.5, 0.5, 0], ["Pd", "2e", 0, 0.5, 0.5], ["Pd", "2h", 0.5, 0.5, 0.2041], ["Pd", "2h", 0.5, 0.5, 0.4022], ["Pd", "4i", 0, 0.5, 0.1046], ["Pd", "4i", 0, 0.5, 0.3034], ["Te", "1a", 0, 0, 0]], "relaxed_in": "r²SCAN", "starting_structure": "a calculated one from the Alexandria database"}, "values": {"mean_charges_e": {"Mg": 1.62, "Pd": -0.46, "Te": 0.4}, "charges_of_unlike_sites_e": {"Pd1": -0.14, "Pd2": -0.54, "Pd3": -0.54, "Pd4": -0.52, "Pd5": -0.33, "Pd6": -0.55}, "mean_basin_volumes_Å3": {"Mg": 5.4, "Pd": 18.0, "Te": 18.4}}, "ground_state": {"method": "r²SCAN", "program": "our DFT code", "energy_above_hull_meV_per_atom": 35, "magnetic_order": "none"}, "run_times": {"this_property": ["Our DFT code, r²SCAN single point with Bader charges (20 atoms, 676 k-points): 35 s on 16 vCPUs (Intel Xeon)."]}}